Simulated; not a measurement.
{"formula": "Mg2RhZn3", "space_group": "R-3m", "property": "optical response and colour of a metal", "method": {"name": "r²SCAN", "program": "dft", "known_error": "In our tests on 21 metals, its reflectance near 633 nm missed the measured one by 4 percentage points in the median, but by 19 to 28 in copper, TiN and AuAl₂, and in an earlier test by 38 in VN."}, "notes": ["The spectrum is that of independent particles, without local fields or spin–orbit coupling. The free electrons' damping isn't calculated, but taken as 0.1 eV. The transitions between bands are smeared by 0.1 eV, and their lifetimes, which would smooth peaks and dips, are left out.", "A reflectance is a flat surface's at normal incidence, and the colour is that of its mirror reflection in daylight. They and ε are means over polarisations. The film is free-standing and has that mean ε, and the sunlight is AM1.5G. The sphere is far smaller than the wavelength, and a value for a range is a mean over photon energy. The dip is the lowest clear local minimum from 390 to 750 nm, and its place is only rough.", "The lowest plasmon is taken as the first energy at which ε₁ rises through zero with an ε₂ under 2, or under 5 if that zero is sharp. The strongest peak of energy loss can lie far higher. Over 8 eV ε₁ often grazes zero, so the plasmon can be many eV wide, and another zero could have counted. Its energy hasn't been tested against measurement."], "structure": {"cell": {"a": 5.043, "c": 12.78}, "sites": [["Mg", "6c", 0, 0, 0.3688], ["Rh", "3a", 0, 0, 0], ["Zn", "9d", 0.5, 0, 0.5]], "relaxed_in": "r²SCAN", "starting_structure": "a calculated one from the Alexandria database"}, "values": {"unscreened_plasma_energy_of_free_electrons_eV": 5.05, "polarisation_of_plasmon_and_onset": "none, as they are those of the mean ε", "lowest_plasmon_eV": 13.24, "interband_onset_eV": null, "reflectance_percent": {"450 nm": 51, "550 nm": 52, "633 nm": 57, "650 nm": 57}, "permittivity_at_633_nm": {"ε1": -3.8, "ε2": 18}, "dip_in_reflectance": {"wavelength_nm": 450, "reflectance_percent": 51}, "interband_ε2": {"0.5 eV": 42, "0.75 eV": 33, "1 eV": 31, "1.25 eV": 28, "1.5 eV": 23, "2 eV": 17, "3 eV": 17, "5 eV": 6.2}, "plasmonic_quality_−ε1/ε2_at_633_nm": 0.21, "colour_CIELAB": {"L*": 78, "a*": 1, "b*": 1, "C*": 2}, "sunlight_absorbed_by_an_opaque_piece_percent": 39, "daylight_through_a_10_nm_film_percent": 25, "width_of_hyperbolic_range_eV": 0.0, "absorption_of_a_small_sphere_in_water_um2_per_um3": {"400 to 700 nm": 15, "700 to 1350 nm": 5.5}, "mean_interband_ε2_from_800_to_2500_nm": 31}, "ground_state": {"method": "r²SCAN", "program": "dft", "energy_above_hull_meV_per_atom": 0, "magnetic_order": "none"}, "notes_on_the_results": {"notes": ["The free electrons' plasma energy is 5.05 eV (5.0 across c and 5.1 along c). The mean ε₁ first rises through zero at 2.21 eV, but with an ε₂ of 17 that is too damped to count as a plasmon. The lowest zero that is sharp, or has little loss, is the plasmon at 13.24 eV.", "The mean ε₂ of the transitions between bands is already over 1 at 0.3 eV, the lowest energy that is looked at, so no onset is given. A clear window, in which it stays under 1 just above the plasmon, is looked for only where the plasmon lies under 5 eV.", "At 633 nm, depending on the polarisation, it reflects 59% across c and 52% along c, a contrast of 7 points.", "The absorption of a small sphere of it in water has no strong, clear peak between 0.5 and 5 eV, but rises to 86 μm² per μm³ by 5 eV. The sphere's plasmon needs ε₁ near −3.5 and a small ε₂.", "From 1.97 eV to 2.38 eV, ε₁ is negative for one polarisation and positive for another, and that is the widest of several such stretches. But to count as hyperbolic it has to be larger in size than ε₂ in both, and no such range is 0.05 eV wide. Within that stretch it comes nearest at 2.13 eV, where ε is −3.4 + 16i across c and 3.8 + 17i along c."]}, "run_times": {"this_property": ["r²SCAN single point with independent-particle optics (6 atoms, 9×9×9 k-mesh, 34 empty bands, k·p interpolation between the k-points): 7.9 min on 4 vCPUs (AMD EPYC)."]}}